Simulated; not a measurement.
{"subject": "A step of wet etching: the B–N bond of B(NH₂)(OH)–NHB(NH₂)₂, attacked in water by H₃PO₄, with 3 further water molecules", "context": "The cluster is a free molecule that stands for one site of boron nitride, with no lattice to hold it. The etchant is met in hot phosphoric acid. Clusters and etchants are crossed systematically, so this needn't be a workable etch, and one step's rate isn't a film's etch rate.", "cluster_smiles": "NB(N)[NH:2][B:1](N)O", "etchant_smiles": "[OH:3]P(O)(O)=O", "numbered_atoms": "1 is the centre, 2 leaves it, and 3 or an atom like it attacks. Protons on N, O, S and halogens are free to move, so the names are of the starting forms.", "total_charge": 0, "method": {"search": "A learned potential (OrbMol-v2), with a correction for the solvent that we fitted to DFT, searched at random for the complexes, intermediates and saddles, with protons passing directly or by way of the other molecules. It kept only paths on which the named etchant breaks the named bond, though a water may bind the centre too, and which leave the cluster's other bonds whole. So an attack by another of the molecules, on another bond or on a capping group may be faster. Most of that search ran on a quicker network that we taught to copy the potential, which then refined the lowest. All structures are closed shells, so no path by way of radicals, or of the solid's own electrons and holes, was searched.", "structures_and_vibrations": "B3LYP-D4 in PySCF, in a C-PCM continuum of water with SMD's radii (but at least 2 Å for metals), then converged the lowest candidates, followed each saddle downhill to both its ends by relaxations in short steps, and gave the vibrations, by differences of its forces. Its basis is def2-SVP on H to F, and def2-TZVP on heavier atoms without the main groups' f functions, with diffuse functions on N, chalcogens and halogens. Every structure, vibration and energy here is from DFT or beyond. ", "energies": "Final energies are single points by PySCF, in the def2-TZVPD basis with density fitting, in SMD's continuum of water at 25 °C, with SMD18's radii for Br and I and at least 2 Å for each metal. Elements past Kr have def2's scalar-relativistic core potentials, and there is no other relativity, no spin–orbit coupling and no counterpoise correction. The second continuum is C-PCM, with 1.2 times the van der Waals radii (1.32 Å for H, and at least 2.4 Å for metals) and no surface tensions. The values in a vacuum are on the same structures. There most ions with two or more negative charges don't bind their last electrons, which only the basis holds in. CCSD(T) is a composite estimate of its basis limit in a vacuum, with ωB97M-V's solvation energy added: Hartree–Fock in quadruple zeta, MP2's correlation extrapolated from triple and quadruple zeta (both by PySCF), and Psi4's DLPNO-CCSD(T) less its local MP2 in triple zeta, with its normal cut-offs, but for a tight one on pairs and looser ones on triples. The bases are jun-cc-pV(n+d)Z for H, B to F and Al to Cl, cc-pwCVnZ for the d block, and aug-cc-pwCVnZ less its highest diffuse shell for the heavier p block, with core potentials from Cu on. The d block's outer cores and the heavier p block's d shells are correlated, and other cores are frozen. On 14 small reactions of ours, the local approximation was 0.014 eV (0.6% of their mean size) from canonical CCSD(T) on average, and at most 0.04 eV (3%), and bound every complex a little too weakly.", "charges_and_bond_orders": "Charges, Wiberg's bond orders (both in intrinsic atomic orbitals) and frontier levels are ωB97M-V's in SMD. Atoms are numbered by their lines in that point's own structure, and angles are in degrees.", "free_energies": "A free energy adds to each method's energy the zero-point and thermal terms of a rigid rotor and harmonic oscillator, with Grimme's free-rotor entropy for soft modes, at 1 mol/L. Each state is the lowest arrangement that was found for it, with no symmetry number or entropy of conformers, so values are for one bond. Changes of conformer and of hydrogen bonds, the moves of protons away from an intermediate's centre or within the reactants' and products' complexes, and a metal's uptake of water are all taken to be fast.", "barriers_and_rates": "The barrier is the largest rise in free energy along the path, from the separate reactants, their complex, or any intermediate that is reached before that rise's top. B3LYP-D4, with estimated thermal terms, judges which minima off the path are so reached. But where such a minimum seemed deep enough to raise the barrier, and its way in lay within about 30 kJ/mol of that top, ωB97M-V at 25 °C settles it for all methods. Every method's barrier is along the path that is lowest by ωB97M-V, which needn't be its own lowest. Rates are Eyring's, with no tunnelling or recrossing. The continuum is that of pure water at 25 °C at every temperature, which is a rough stand-in for a hot or concentrated bath, and its own entropy is counted in the energy. Bringing molecules together costs a gas's entropy here, so a barrier from the separate reactants probably grows too fast with temperature, by roughly 15 kJ/mol in 100 K, and these rates give no reliable activation energy."}, "known_errors": "These calculations missed their check against measurements, in every method. On 31 measured rates of molecules in water, ωB97M-V's barriers are 13 kJ/mol (17%) off on average, which is over a hundredfold in rate. It orders 49 of 53 clearly different pairs of molecules' rates rightly, but its differences are about as far off as the measured ones are large. Against 19 etch rates of Si, Ge and their compounds, each taken as one site's barrier, it's 27 kJ/mol (30%) off, and orders only 16 of 21 clear pairs rightly, so it doesn't predict selectivities. Its 22 activation energies are 30 kJ/mol (51%) too low on average. No molecule tested an oxidation, fluoride's attack on Si, or any bond of Si or Ge but Si–O, and nothing tested HfO₂, ZrO₂, a low-k film or any III–V compound but AlN. In our own tests, three new searches in place of the one, with an earlier and less thorough way of following them up, moved 102 barriers by 4 kJ/mol (6%) on average, 13 of them by over 10, and by at most 26. Converging and vibrating the structures again in a triple-zeta basis on every atom moved 21 smaller cases' barriers by 1.2 kJ/mol (1.4%) on average, and by at most 4. The forces leave out the grid's response. Adding it, on a finer grid, moved 34 structures' free energies by 0.3 kJ/mol on average (0.4% of a typical barrier), and by at most 3.", "separate_reactants": {"about": "The zero of every level is the cluster alone at 1 mol/L, and the etchant together with its waters at 1 mol/L, each in the continuum.", "cluster": {"centre": "B5", "centre's_charge": 0.83, "centre's_neighbours": [{"atoms": "B5–N4", "group": "NH(B), which leaves", "length_ang": 1.435, "bond_order": 1.01, "charge": -0.87, "hydrogen_bonds_accepted": 0}, {"atoms": "B5–N6", "group": "NH₂", "length_ang": 1.424, "bond_order": 1.11, "charge": -0.86, "hydrogen_bonds_accepted": 0, "angle_from_the_leaving_atom": 121}, {"atoms": "B5–O7", "group": "OH", "length_ang": 1.396, "bond_order": 0.96, "charge": -0.75, "hydrogen_bonds_accepted": 0, "angle_from_the_leaving_atom": 118}], "highest_filled_eV": -9.038, "lowest_empty_eV": 0.592}, "etchant_with_its_waters": {"molecules": "H₃PO₄ + 3 H₂O", "highest_filled_eV": -11.023, "imaginary_modes_counted_as_real_per_cm": ["14i"]}}, "mechanism": "associative: the centre takes a new group, and the bond breaks afterwards", "lowest_path_found": [{"point": "the reactants' complex", "molecules": "B₂H₉N₄O⁺ + H₂PO₄⁻ + 3 H₂O", "free_energy_at_25_C_kJ_per_mol": {"ωB97M-V": 1.0, "PBE0-D3(BJ)": -6.1, "r²SCAN-D4": -7.2, "LC-ωPBE-D3(BJ)": -0.4, "ωB97M-V in C-PCM": 12.5}, "energy_without_thermal_terms_by_ωB97M-V_kJ_per_mol": -72.7, "centre": "B5", "centre's_charge": 0.83, "centre's_neighbours": [{"atoms": "B5–N4", "group": "NH(B), which leaves", "length_ang": 1.446, "bond_order": 0.96, "charge": -0.83, "hydrogen_bonds_accepted": 0}, {"atoms": "B5–N6", "group": "NH₂", "length_ang": 1.41, "bond_order": 1.17, "charge": -0.84, "hydrogen_bonds_accepted": 0, "angle_from_the_leaving_atom": 121}, {"atoms": "B5–O7", "group": "OH", "length_ang": 1.4, "bond_order": 0.93, "charge": -0.71, "hydrogen_bonds_accepted": 1, "angle_from_the_leaving_atom": 118}]}, {"point": "saddle 1", "what": "Between the two ends of its descents, B5–O11 forms and H25 moves from O10 to N3.", "unstable_mode_per_cm": "132i", "that_mode_mostly_changes": ["B5–O11"], "free_energy_at_25_C_kJ_per_mol": {"ωB97M-V": 23.2, "PBE0-D3(BJ)": 19.2, "r²SCAN-D4": 14.2, "LC-ωPBE-D3(BJ)": 24.2, "ωB97M-V in C-PCM": 28.5}, "energy_without_thermal_terms_by_ωB97M-V_kJ_per_mol": -60.2, "centre": "B5", "centre's_charge": 0.85, "centre's_neighbours": [{"atoms": "B5–N4", "group": "NH(B), which leaves", "length_ang": 1.426, "bond_order": 1.03, "charge": -0.84, "hydrogen_bonds_accepted": 0}, {"atoms": "B5–N6", "group": "NH₃", "length_ang": 1.544, "bond_order": 0.74, "charge": -0.67, "hydrogen_bonds_accepted": 0, "angle_from_the_leaving_atom": 116}, {"atoms": "B5–O7", "group": "OH", "length_ang": 1.375, "bond_order": 1.02, "charge": -0.71, "hydrogen_bonds_accepted": 0, "angle_from_the_leaving_atom": 121}, {"atoms": "B5–O11", "group": "O(P)", "length_ang": 2.175, "bond_order": 0.22, "charge": -1.02, "hydrogen_bonds_accepted": 0, "angle_from_the_leaving_atom": 106}]}, {"point": "intermediate 1", "what": "an adduct", "molecules": "B₂H₁₁PN₄O₅ + 3 H₂O", "free_energy_at_25_C_kJ_per_mol": {"ωB97M-V": -25.8, "PBE0-D3(BJ)": -31.5, "r²SCAN-D4": -31.4, "LC-ωPBE-D3(BJ)": -31.8, "ωB97M-V in C-PCM": -15.1}, "energy_without_thermal_terms_by_ωB97M-V_kJ_per_mol": -113.8, "centre": "B5", "centre's_charge": 0.82, "centre's_neighbours": [{"atoms": "B5–N4", "group": "NH(B), which leaves", "length_ang": 1.51, "bond_order": 0.83, "charge": -0.84, "hydrogen_bonds_accepted": 0}, {"atoms": "B5–N6", "group": "NH₃", "length_ang": 1.643, "bond_order": 0.59, "charge": -0.68, "hydrogen_bonds_accepted": 0, "angle_from_the_leaving_atom": 108}, {"atoms": "B5–O7", "group": "OH", "length_ang": 1.442, "bond_order": 0.88, "charge": -0.81, "hydrogen_bonds_accepted": 0, "angle_from_the_leaving_atom": 111}, {"atoms": "B5–O11", "group": "O(P)", "length_ang": 1.488, "bond_order": 0.74, "charge": -0.87, "hydrogen_bonds_accepted": 0, "angle_from_the_leaving_atom": 110}]}, {"point": "saddle 2", "what": "Between the two ends of its descents, H20 moves from O15 to N4 and H32 moves from O10 to O15.", "unstable_mode_per_cm": "504i", "that_mode_mostly_changes": ["O10–H32", "N4–H20", "O15–H32", "O15–H20"], "free_energy_at_25_C_kJ_per_mol": {"ωB97M-V": -0.8, "PBE0-D3(BJ)": -12.9, "r²SCAN-D4": -18.7, "LC-ωPBE-D3(BJ)": -12.4, "ωB97M-V in C-PCM": 8.7}, "energy_without_thermal_terms_by_ωB97M-V_kJ_per_mol": -73.3, "centre": "B5", "centre's_charge": 0.8, "centre's_neighbours": [{"atoms": "B5–N4", "group": "NH(B), which leaves", "length_ang": 1.527, "bond_order": 0.8, "charge": -0.83, "hydrogen_bonds_accepted": 1}, {"atoms": "B5–N6", "group": "NH₃", "length_ang": 1.617, "bond_order": 0.64, "charge": -0.66, "hydrogen_bonds_accepted": 0, "angle_from_the_leaving_atom": 112}, {"atoms": "B5–O7", "group": "OH", "length_ang": 1.44, "bond_order": 0.89, "charge": -0.78, "hydrogen_bonds_accepted": 0, "angle_from_the_leaving_atom": 109}, {"atoms": "B5–O12", "group": "O(P)", "length_ang": 1.486, "bond_order": 0.74, "charge": -0.87, "hydrogen_bonds_accepted": 0, "angle_from_the_leaving_atom": 110}], "other_changing_bonds": [{"atoms": "N4–H20", "length_ang": 1.495, "bond_order": 0.24}, {"atoms": "O10–H32", "length_ang": 1.314, "bond_order": 0.33}, {"atoms": "O15–H20", "length_ang": 1.092, "bond_order": 0.57}, {"atoms": "O15–H32", "length_ang": 1.121, "bond_order": 0.51}]}, {"point": "intermediate 2", "what": "an adduct", "molecules": "B₂H₁₁PN₄O₅ + 3 H₂O", "free_energy_at_25_C_kJ_per_mol": {"ωB97M-V": -41.5, "PBE0-D3(BJ)": -44.3, "r²SCAN-D4": -46.0, "LC-ωPBE-D3(BJ)": -47.7, "ωB97M-V in C-PCM": -32.5}, "energy_without_thermal_terms_by_ωB97M-V_kJ_per_mol": -127.1, "centre": "B5", "centre's_charge": 0.83, "centre's_neighbours": [{"atoms": "B5–N4", "group": "NH₂(B), which leaves", "length_ang": 1.613, "bond_order": 0.64, "charge": -0.71, "hydrogen_bonds_accepted": 0}, {"atoms": "B5–N6", "group": "NH₃", "length_ang": 1.583, "bond_order": 0.68, "charge": -0.66, "hydrogen_bonds_accepted": 0, "angle_from_the_leaving_atom": 109}, {"atoms": "B5–O7", "group": "OH", "length_ang": 1.426, "bond_order": 0.91, "charge": -0.78, "hydrogen_bonds_accepted": 0, "angle_from_the_leaving_atom": 110}, {"atoms": "B5–O12", "group": "O(P)", "length_ang": 1.455, "bond_order": 0.8, "charge": -0.86, "hydrogen_bonds_accepted": 0, "angle_from_the_leaving_atom": 106}]}, {"point": "saddle 3", "what": "Between the two ends of its descents, B5–N4 breaks.", "unstable_mode_per_cm": "142i", "that_mode_mostly_changes": ["N4–B5"], "free_energy_at_25_C_kJ_per_mol": {"ωB97M-V": 7.1, "PBE0-D3(BJ)": 1.8, "r²SCAN-D4": -4.2, "LC-ωPBE-D3(BJ)": 6.7, "ωB97M-V in C-PCM": 11.0}, "energy_without_thermal_terms_by_ωB97M-V_kJ_per_mol": -70.4, "centre": "B5", "centre's_charge": 0.91, "centre's_neighbours": [{"atoms": "B5–N4", "group": "NH₂(B), which leaves", "length_ang": 2.461, "bond_order": 0.13, "charge": -0.81, "hydrogen_bonds_accepted": 0}, {"atoms": "B5–N6", "group": "NH₃", "length_ang": 1.536, "bond_order": 0.75, "charge": -0.67, "hydrogen_bonds_accepted": 0, "angle_from_the_leaving_atom": 95}, {"atoms": "B5–O7", "group": "OH", "length_ang": 1.349, "bond_order": 1.11, "charge": -0.73, "hydrogen_bonds_accepted": 0, "angle_from_the_leaving_atom": 95}, {"atoms": "B5–O11", "group": "O(P)", "length_ang": 1.366, "bond_order": 0.98, "charge": -0.82, "hydrogen_bonds_accepted": 0, "angle_from_the_leaving_atom": 97}]}, {"point": "the products' complex", "molecules": "BH₆PNO₆⁻ + BH₇N₃⁺ + 2 H₂O", "free_energy_at_25_C_kJ_per_mol": {"ωB97M-V": -57.8, "PBE0-D3(BJ)": -61.7, "r²SCAN-D4": -65.0, "LC-ωPBE-D3(BJ)": -64.3, "ωB97M-V in C-PCM": -53.8}, "energy_without_thermal_terms_by_ωB97M-V_kJ_per_mol": -139.8, "centre": "B5", "centre's_charge": 0.87, "centre's_neighbours": [{"atoms": "B5–N4", "group": "NH₂(B), which leaves", "length_ang": 5.871, "bond_order": 0, "charge": -0.83, "hydrogen_bonds_accepted": 0}, {"atoms": "B5–N6", "group": "NH₃", "length_ang": 1.62, "bond_order": 0.61, "charge": -0.68, "hydrogen_bonds_accepted": 0}, {"atoms": "B5–O7", "group": "OH", "length_ang": 1.445, "bond_order": 0.84, "charge": -0.79, "hydrogen_bonds_accepted": 1}, {"atoms": "B5–O11", "group": "O(P)", "length_ang": 1.488, "bond_order": 0.74, "charge": -0.88, "hydrogen_bonds_accepted": 0}, {"atoms": "B5–O15", "group": "OH", "length_ang": 1.443, "bond_order": 0.86, "charge": -0.8, "hydrogen_bonds_accepted": 0}]}], "another_path": {"mechanism": "associative: the centre takes a new group, and the bond breaks afterwards", "points": ["the reactants' complex", {"point": "saddle 4", "what": "Between the two ends of its descents, B5–O11 forms.", "unstable_mode_per_cm": "174i", "that_mode_mostly_changes": ["B5–O11"], "free_energy_at_25_C_kJ_per_mol": {"ωB97M-V": 39.8, "PBE0-D3(BJ)": 35.0, "r²SCAN-D4": 30.5, "LC-ωPBE-D3(BJ)": 35.8, "ωB97M-V in C-PCM": 49.7}, "energy_without_thermal_terms_by_ωB97M-V_kJ_per_mol": -40.6, "centre": "B5", "centre's_charge": 0.85, "centre's_neighbours": [{"atoms": "B5–N4", "group": "NH(B), which leaves", "length_ang": 1.442, "bond_order": 0.98, "charge": -0.87, "hydrogen_bonds_accepted": 0}, {"atoms": "B5–N6", "group": "NH₃", "length_ang": 1.56, "bond_order": 0.72, "charge": -0.65, "hydrogen_bonds_accepted": 0, "angle_from_the_leaving_atom": 114}, {"atoms": "B5–O7", "group": "OH", "length_ang": 1.392, "bond_order": 0.98, "charge": -0.74, "hydrogen_bonds_accepted": 0, "angle_from_the_leaving_atom": 123}, {"atoms": "B5–O11", "group": "OH(P)", "length_ang": 1.887, "bond_order": 0.33, "charge": -0.78, "hydrogen_bonds_accepted": 0, "angle_from_the_leaving_atom": 107}]}, {"point": "intermediate 3", "what": "an adduct", "molecules": "B₂H₁₁PN₄O₅ + 3 H₂O", "free_energy_at_25_C_kJ_per_mol": {"ωB97M-V": 31.8, "PBE0-D3(BJ)": 25.4, "r²SCAN-D4": 20.4, "LC-ωPBE-D3(BJ)": 24.3, "ωB97M-V in C-PCM": 40.7}, "energy_without_thermal_terms_by_ωB97M-V_kJ_per_mol": -43.9, "centre": "B5", "centre's_charge": 0.83, "centre's_neighbours": [{"atoms": "B5–N4", "group": "NH(B), which leaves", "length_ang": 1.474, "bond_order": 0.91, "charge": -0.88, "hydrogen_bonds_accepted": 0}, {"atoms": "B5–N6", "group": "NH₃", "length_ang": 1.594, "bond_order": 0.67, "charge": -0.66, "hydrogen_bonds_accepted": 0, "angle_from_the_leaving_atom": 110}, {"atoms": "B5–O7", "group": "OH", "length_ang": 1.426, "bond_order": 0.9, "charge": -0.77, "hydrogen_bonds_accepted": 0, "angle_from_the_leaving_atom": 118}, {"atoms": "B5–O11", "group": "OH(P)", "length_ang": 1.618, "bond_order": 0.55, "charge": -0.73, "hydrogen_bonds_accepted": 0, "angle_from_the_leaving_atom": 112}]}, {"point": "saddle 5", "what": "Between the two ends of its descents, H27 moves from O11 to O13, H28 moves from O13 to O15 and H32 moves from O15 to O8.", "unstable_mode_per_cm": "449i", "that_mode_mostly_changes": ["O13–H27", "O11–H27"], "free_energy_at_25_C_kJ_per_mol": {"ωB97M-V": 28.7, "PBE0-D3(BJ)": 20.2, "r²SCAN-D4": 14.1, "LC-ωPBE-D3(BJ)": 19.4, "ωB97M-V in C-PCM": 39.7}, "energy_without_thermal_terms_by_ωB97M-V_kJ_per_mol": -42.0, "note": "By ωB97M-V, with the thermal terms, it lies under a neighbouring minimum, and so is no barrier from that side.", "centre": "B5", "centre's_charge": 0.82, "centre's_neighbours": [{"atoms": "B5–N4", "group": "NH(B), which leaves", "length_ang": 1.48, "bond_order": 0.9, "charge": -0.88, "hydrogen_bonds_accepted": 0}, {"atoms": "B5–N6", "group": "NH₃", "length_ang": 1.602, "bond_order": 0.66, "charge": -0.66, "hydrogen_bonds_accepted": 0, "angle_from_the_leaving_atom": 109}, {"atoms": "B5–O7", "group": "OH", "length_ang": 1.433, "bond_order": 0.89, "charge": -0.78, "hydrogen_bonds_accepted": 0, "angle_from_the_leaving_atom": 117}, {"atoms": "B5–O11", "group": "OH(P)", "length_ang": 1.583, "bond_order": 0.59, "charge": -0.76, "hydrogen_bonds_accepted": 0, "angle_from_the_leaving_atom": 113}], "other_changing_bonds": [{"atoms": "O11–H27", "length_ang": 1.156, "bond_order": 0.46}, {"atoms": "O13–H27", "length_ang": 1.27, "bond_order": 0.36}, {"atoms": "O15–H28", "length_ang": 1.632, "bond_order": 0.15}], "other_imaginary_modes_counted_as_real_per_cm": ["34i"]}, "intermediate 1", "saddle 2", "intermediate 2", "saddle 3", "the products' complex"]}, "net_reaction": {"about": "That bond's reaction with the neutral reagent, between separate molecules in the continuum with no explicit water, each at 1 mol/L but for water, which is pure. The form of NB(O)OP(=O)(O)O that is used has NH₃(B) and O(P) in place of the named form's NH₂(B) and OH(P), since none was found that is clearly lower by ωB97M-V. Against eight measured equilibria, ωB97M-V's net reactions are 28 kJ/mol (109%) too favourable for the four in which HF replaces a borate's OH, and 6 (47%) off on average for the rest.", "smiles": "NB(N)NB(N)O + O=P(O)(O)O >> NB(N)N + NB(O)OP(=O)(O)O", "free_energy_at_25_C_kJ_per_mol": {"ωB97M-V": -27.1, "PBE0-D3(BJ)": -27.8, "r²SCAN-D4": -31.9, "LC-ωPBE-D3(BJ)": -29.8, "CCSD(T)": -26.2, "ωB97M-V in C-PCM": -16.8}, "energy_without_thermal_terms_by_ωB97M-V_kJ_per_mol": -27.1}, "other_saddles_or_held_points": {"about": "These are the structures' own B3LYP-D4 energies, with no thermal terms, above the reactants' complex. None is on the paths above.", "list": [{"between": ["intermediate 2", "an adduct"], "is_a_saddle": true, "energy_kJ_per_mol": 17.8, "changing_bonds_ang": ["N–H 1.42", "O–H 1.15", "O–H 1.28", "O–H 1.12"]}, {"between": ["the products' complex", "an adduct"], "is_a_saddle": true, "energy_kJ_per_mol": 25.1, "changing_bonds_ang": ["N–B 2.01"]}]}, "starts_in_the_search": 9290, "series": ["B–NHB(NH₂)₂, with NH₂ or OH on the centre, in which what changes is the number of OH groups on the centre", "B(NH₂)(OH)–NHB(NH₂)₂ with each etchant"], "structures_ang": {"the separate cluster": ["N -0.621 2.007 1.460", "B 0.115 0.943 0.843", "N 1.485 0.731 1.188", "N -0.560 0.101 -0.131", "B -0.110 -1.018 -0.909", "N -0.981 -1.689 -1.814", "O 1.213 -1.440 -0.762", "H -0.220 2.628 2.155", "H -1.597 2.195 1.262", "H 1.975 1.302 1.867", "H 2.040 -0.010 0.778", "H -1.534 0.349 -0.290", "H -0.694 -2.483 -2.375", "H -1.949 -1.419 -1.951", "H 1.436 -2.196 -1.322"], "the reactants' complex": ["N 1.992 2.682 -1.630", "B 1.956 1.463 -0.930", "N 1.952 0.189 -1.775", "N 1.849 1.346 0.478", "B 1.872 0.201 1.360", "N 1.818 0.352 2.761", "O 1.958 -1.068 0.773", "O -1.574 0.078 0.235", "P -1.386 -1.056 -0.871", "O -2.666 -1.792 -1.142", "O -0.389 -2.124 -0.207", "O -0.713 -0.385 -2.045", "O -3.970 -2.765 1.010", "O -1.036 2.311 -2.522", "O -2.730 -0.812 2.443", "H 2.195 2.741 -2.623", "H 2.039 3.577 -1.152", "H 0.940 -0.089 -1.948", "H 2.406 0.302 -2.688", "H 1.793 2.240 0.965", "H 1.830 -0.435 3.401", "H 1.786 1.256 3.218", "H 2.142 -1.772 1.413", "H -1.987 -0.244 1.095", "H 2.387 -0.602 -1.285", "H 0.468 -1.735 0.099", "H -4.920 -2.614 0.888", "H -3.542 -2.441 0.172", "H -0.166 2.642 -2.241", "H -0.976 1.342 -2.348", "H -2.096 -1.219 3.053", "H -3.232 -1.569 2.043"], "saddle 1": ["N -2.483 1.318 0.246", "B -1.339 0.976 1.036", "N -1.509 0.232 2.268", "N -0.012 1.206 0.517", "B 1.240 0.884 1.121", "N 2.483 1.018 0.213", "O 1.404 0.977 2.483", "O 0.948 -3.746 0.551", "P 0.448 -2.225 0.388", "O -0.917 -2.229 1.212", "O 1.434 -1.280 1.017", "O 0.181 -2.057 -1.085", "O -0.443 1.381 -3.050", "O 1.764 -0.124 -2.241", "O -1.981 -0.604 -1.939", "H -3.414 1.287 0.651", "H -2.406 2.017 -0.488", "H -2.422 0.255 2.717", "H -0.761 0.287 2.957", "H 0.023 1.463 -0.467", "H 2.290 0.618 -0.743", "H 1.240 -0.872 -1.862", "H 2.259 0.664 2.810", "H 1.190 -3.986 1.461", "H -1.168 -1.341 1.633", "H -0.595 1.443 -4.005", "H -1.063 0.675 -2.732", "H 2.750 2.004 0.096", "H 3.296 0.529 0.602", "H 1.071 0.473 -2.606", "H -2.270 -0.080 -1.160", "H -1.237 -1.161 -1.602"], "intermediate 1": ["N -2.975 -0.595 -2.417", "B -2.039 -0.176 -1.450", "N -1.047 -1.248 -0.954", "N -1.908 1.111 -0.909", "B -0.939 1.660 0.111", "N 0.445 2.080 -0.670", "O -1.462 2.840 0.753", "O -0.007 2.033 3.084", "P 0.341 0.752 2.382", "O 1.849 0.935 1.846", "O -0.538 0.592 1.065", "O 0.222 -0.542 3.145", "O 1.516 -0.459 -1.804", "O 2.677 -1.265 0.514", "O 0.766 -2.734 1.701", "H -3.040 -1.547 -2.759", "H -3.664 0.034 -2.818", "H -0.111 -1.100 -1.399", "H -1.344 -2.210 -1.137", "H -2.557 1.807 -1.269", "H 0.867 1.276 -1.161", "H 0.250 2.804 -1.368", "H -1.038 2.937 1.626", "H 1.155 2.454 -0.033", "H -0.881 -1.125 0.055", "H 2.065 -0.795 -1.053", "H 2.062 -1.932 0.926", "H 1.980 -0.712 -2.615", "H 3.577 -1.598 0.646", "H 2.209 0.137 1.371", "H 1.047 -3.444 2.297", "H 0.522 -1.969 2.294"], "saddle 2": ["N -0.791 1.221 1.793", "B -0.842 -0.209 2.000", "N -1.513 -0.741 3.131", "N -0.287 -1.123 0.995", "B 0.851 -0.797 0.029", "N 2.221 -0.422 0.800", "O 1.101 -1.945 -0.804", "O 1.276 0.795 -3.108", "P 0.101 0.752 -2.177", "O -1.012 -0.220 -2.578", "O -0.510 2.222 -2.081", "O 0.543 0.462 -0.698", "O -2.470 2.172 -0.281", "O 3.594 0.134 -1.755", "O -2.178 -1.329 -0.753", "H -0.046 1.598 1.213", "H -0.984 1.822 2.591", "H -1.942 -0.160 3.844", "H -1.623 -1.736 3.294", "H -1.417 -1.285 0.029", "H 2.932 -0.177 0.086", "H 2.576 -1.205 1.356", "H 1.828 -1.800 -1.425", "H -0.197 -2.073 1.359", "H 2.796 0.413 -2.270", "H -1.286 2.260 -1.442", "H -1.984 1.774 0.491", "H -3.123 1.502 -0.538", "H 4.260 0.814 -1.931", "H 2.119 0.382 1.427", "H -2.311 -2.267 -0.971", "H -1.681 -0.834 -1.628"], "intermediate 2": ["N -1.488 -1.248 1.761", "B -0.242 -0.734 2.155", "N 0.591 -1.309 3.139", "N 0.281 0.517 1.455", "B 1.113 0.338 0.085", "N 2.274 -0.714 0.316", "O 1.749 1.564 -0.273", "O -1.587 -0.409 -2.605", "P -0.293 0.292 -2.293", "O 0.810 0.194 -3.309", "O -0.551 1.864 -2.045", "O 0.187 -0.243 -0.874", "O -3.315 -0.213 -0.554", "O 3.158 -0.830 -2.411", "O -1.991 2.020 0.217", "H -1.877 -2.089 2.175", "H -2.061 -0.855 1.018", "H 0.339 -2.150 3.648", "H 1.463 -0.891 3.444", "H 0.863 1.063 2.099", "H 2.977 -0.389 0.988", "H 2.741 -0.852 -0.607", "H 1.146 2.159 -0.746", "H -0.509 1.133 1.195", "H 2.307 -0.471 -2.779", "H -1.144 2.035 -1.260", "H -4.228 -0.168 -0.873", "H -2.746 -0.331 -1.364", "H 3.246 -1.714 -2.798", "H 1.944 -1.631 0.634", "H -2.618 1.276 0.021", "H -2.539 2.786 0.443"], "saddle 3": ["N -0.489 -1.661 -2.107", "B 0.025 -2.141 -0.833", "N 1.256 -2.851 -0.782", "N -0.598 -1.691 0.385", "B 0.497 0.358 1.198", "N 1.922 -0.104 0.861", "O 0.107 0.206 2.480", "O 0.832 3.052 -1.099", "P -0.035 1.831 -1.148", "O -1.460 1.961 -1.600", "O -0.134 1.226 0.351", "O 0.747 0.728 -1.980", "O 3.202 2.270 0.029", "O -2.494 0.815 2.600", "O -3.087 0.386 -0.045", "H -0.182 -2.142 -2.950", "H -1.486 -1.455 -2.160", "H -2.695 1.737 2.819", "H 1.611 -3.261 0.077", "H -0.444 -2.219 1.240", "H 2.510 0.728 0.594", "H 1.951 -0.768 0.071", "H -0.840 0.498 2.612", "H 2.363 -0.571 1.661", "H 1.708 -3.212 -1.615", "H 3.418 2.854 0.771", "H 2.390 2.664 -0.383", "H 0.249 -0.155 -2.100", "H -2.546 0.970 -0.635", "H -2.751 0.712 1.647", "H -1.540 -1.305 0.345", "H -4.008 0.537 -0.305"], "the products' complex": ["N -1.875 1.936 0.049", "B -2.570 0.869 0.640", "N -1.719 -0.250 1.245", "N -3.968 0.724 0.705", "B 1.353 -1.591 -0.186", "N 1.298 -2.342 1.248", "O -0.030 -1.455 -0.581", "O 3.130 1.399 1.541", "P 1.688 0.893 1.013", "O 1.138 2.051 0.225", "O 2.064 -0.307 0.056", "O 0.859 0.402 2.173", "O -0.325 -0.147 -2.981", "O 1.018 2.154 -2.434", "O 2.183 -2.331 -1.105", "H -0.857 2.014 0.057", "H -2.354 2.717 -0.386", "H -2.253 -0.907 1.821", "H -0.915 0.108 1.807", "H -4.610 1.410 0.321", "H 0.703 -3.176 1.227", "H 0.933 -1.693 1.961", "H -0.117 -1.007 -1.456", "H 2.232 -2.635 1.549", "H -1.221 -0.797 0.493", "H -4.427 -0.069 1.141", "H 0.193 0.688 -2.845", "H 0.137 -0.616 -3.692", "H 1.923 2.160 -2.780", "H 1.117 2.111 -1.443", "H 3.581 0.754 2.111", "H 1.693 -3.066 -1.496"], "saddle 4": ["N 2.535 -0.957 -1.981", "B 1.986 -0.685 -0.663", "N 1.700 -1.766 0.218", "N 1.680 0.683 -0.324", "B 1.064 1.206 0.871", "N 0.710 2.723 0.794", "O 1.429 0.813 2.155", "O -3.189 0.821 0.243", "P -1.815 0.867 -0.358", "O -1.668 -0.414 -1.283", "O -0.735 0.638 0.851", "O -1.352 2.114 -1.047", "O -1.298 -1.283 2.473", "O 0.058 -0.543 -3.251", "O -3.909 -1.269 1.774", "H 3.117 -0.242 -2.414", "H 2.907 -1.885 -2.171", "H -4.194 -1.999 1.204", "H 1.917 -2.726 -0.027", "H 1.732 1.327 -1.109", "H 0.308 3.067 1.672", "H 1.536 3.297 0.585", "H -0.861 -2.115 2.233", "H 0.005 2.864 0.042", "H 1.096 -1.690 1.028", "H 0.131 0.300 -3.726", "H -0.928 -0.139 1.492", "H -2.262 -1.421 2.275", "H -0.957 -0.395 -2.001", "H 0.969 -0.711 -2.880", "H 2.002 0.035 2.169", "H -3.714 -0.514 1.156"], "intermediate 3": ["N 2.472 -0.916 -2.012", "B 1.939 -0.679 -0.672", "N 1.665 -1.797 0.168", "N 1.634 0.668 -0.283", "B 0.873 1.117 0.896", "N 0.689 2.700 0.865", "O 1.297 0.679 2.185", "O -3.110 0.859 0.254", "P -1.762 0.862 -0.394", "O -1.633 -0.461 -1.248", "O -0.672 0.637 0.850", "O -1.280 2.070 -1.124", "O -1.306 -1.179 2.440", "O 0.001 -0.648 -3.256", "O -3.885 -1.260 1.718", "H 3.023 -0.170 -2.433", "H 2.903 -1.819 -2.201", "H -4.136 -1.990 1.133", "H 1.890 -2.748 -0.099", "H 1.771 1.359 -1.016", "H 0.223 3.038 1.713", "H 1.590 3.184 0.794", "H -0.831 -1.998 2.227", "H 0.103 2.964 0.058", "H 1.219 -1.722 1.075", "H 0.031 0.170 -3.776", "H -0.913 -0.140 1.537", "H -2.265 -1.354 2.227", "H -0.955 -0.471 -2.006", "H 0.928 -0.761 -2.888", "H 2.185 0.301 2.153", "H -3.689 -0.494 1.114"], "saddle 5": ["N 2.478 -0.911 -2.023", "B 1.932 -0.686 -0.685", "N 1.659 -1.813 0.145", "N 1.614 0.654 -0.288", "B 0.829 1.081 0.892", "N 0.674 2.675 0.882", "O 1.270 0.625 2.177", "O -3.108 0.835 0.227", "P -1.746 0.847 -0.400", "O -1.616 -0.470 -1.272", "O -0.681 0.610 0.842", "O -1.279 2.061 -1.134", "O -1.322 -1.091 2.448", "O 0.023 -0.632 -3.292", "O -3.845 -1.232 1.747", "H 3.027 -0.157 -2.433", "H 2.920 -1.808 -2.213", "H -4.086 -1.990 1.192", "H 1.896 -2.761 -0.125", "H 1.755 1.353 -1.011", "H 0.199 3.007 1.728", "H 1.581 3.148 0.832", "H -0.828 -1.909 2.275", "H 0.103 2.958 0.070", "H 1.220 -1.744 1.055", "H 0.059 0.194 -3.798", "H -0.963 -0.205 1.611", "H -2.290 -1.285 2.238", "H -0.941 -0.467 -2.029", "H 0.945 -0.751 -2.915", "H 2.195 0.349 2.144", "H -3.671 -0.482 1.114"]}, "run_times": ["search by a learned potential (OrbMol-v2) plus a model of solvation (32 atoms): 1,068 s on 32 vCPUs (AMD EPYC).", "convergence of saddles, with the descents to their ends, by B3LYP-D4 in C-PCM water, in PySCF, 7 runs (32 atoms): 722 to 1,410 s each on 16 vCPUs (AMD EPYC, Intel Xeon).", "relaxation of the lowest candidates by B3LYP-D4 in C-PCM water, in PySCF, 5 runs (32 atoms): 521 to 814 s each on 16 vCPUs (AMD EPYC, Intel Xeon).", "vibrations by B3LYP-D4 in C-PCM water, in PySCF, 10 runs (32 atoms): 804 to 1,135 s each on 32 vCPUs (AMD EPYC, Intel Xeon).", "def2-TZVPD single points in PySCF, in four functionals in SMD water, and in ωB97M-V also in C-PCM and a vacuum, 12 runs (32 atoms): 735 to 1,236 s each on 8 vCPUs (AMD EPYC, Intel Xeon).", "search by a learned potential (OrbMol-v2) plus a model of solvation, 3 runs (13 to 17 atoms): 112 to 428 s each on 16 vCPUs (AMD EPYC, Intel Xeon).", "relaxation of the lowest candidates by B3LYP-D4 in C-PCM water, in PySCF, 5 runs (8 to 17 atoms): 26 to 276 s each on 4 vCPUs (AMD EPYC, Intel Xeon).", "vibrations by B3LYP-D4 in C-PCM water, in PySCF, 3 runs (8 to 15 atoms): 79 to 301 s each on 4 vCPUs (AMD EPYC, Intel Xeon).", "vibrations by B3LYP-D4 in C-PCM water, in PySCF, 2 runs (13 to 17 atoms): 97 to 212 s each on 16 vCPUs (AMD EPYC).", "search by a learned potential (OrbMol-v2) plus a model of solvation, 2 runs (8 to 10 atoms): 161 to 273 s each on 4 vCPUs (AMD EPYC).", "def2-TZVPD single points in PySCF, in four functionals in SMD water, and in ωB97M-V also in C-PCM and a vacuum, 5 runs (8 to 17 atoms): 44 to 200 s each on 4 vCPUs (AMD EPYC)."]}